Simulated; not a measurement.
{"material": "amorphous SiO₂/largely crystalline HfO₂ with an oxide layer of 75% Ra and 25% Y", "family": "dipole layers between amorphous silica and largely crystalline hafnia", "design": {"dopant": "Ra", "codopant": "Y", "share": 25}, "added_cations_1e14_per_cm2": {"Ra": 5.44, "Y": 1.81}, "method": "Learned potentials made this structure. NEP89 quenched the two films, and PET-MAD relaxed them, and then, with every mass set to 25 u, melted the middle of the stack at 5000 K, held it at 3200 K for 4.5 ps, cooled it to 1400 K in 9 ps and then to 100 K, and relaxed it. r²SCAN at 500 eV (PAW, Γ point, dipole correction) then relaxed it for up to 12 steps, towards 0.12 eV/Å. Atoms tagged 0 stayed where the potentials put them, and those tagged 2 moved as one body. The undoped stacks' and crystalline oxides' values were calculated beforehand in the DFT code, with the same PAW files. A threshold shift is the vacuum step of a blank, which is the same stack with a layer of HfO₂, less this stack's.", "check_against_measurements": "This method missed its check: for six elements, differences between mean shifts were 0.32 V off, where 0.25 was allowed and predicting no change gives 0.44. That supports a large change's direction, and not its size. The other quantities are unchecked. No measured shift was compared for Ra. Measured with Y alone, in other stacks: −0.14 V for 0.1 nm of its oxide, and −0.22 V for 0.7 nm (Zheng et al., IEEE Transactions on Electron Devices, 2022).", "limits": "There is no silicon channel, gate metal or fixed charge, and the layer was put at the interface by hand. The potentials have no explicit long-range electrostatics. PET-MAD's energies favour large dipoles more than r²SCAN's do, so it probably exaggerates differences between layers. The slab's free faces can set its gap. The melt's height is fixed by an assumed volume for each oxide, which the added thickness mostly repeats.", "note": "This is one small glass. Its step scatters from glass to glass by 0.6 to 1.2 V, depending on the layer, so only the mean of many is a prediction. A state's shares are as the DFT code divides it among the atoms, and another division would give other shares.", "zero_of_the_shifts": "The blank only adds HfO₂ to HfO₂, which should shift nothing, yet its vacuum step lies 0.26 ± 0.05 V from that of the stack with no layer, for an unknown cause. So the zero of these shifts is unsure by about that much, and those from the blank were mostly more negative than the measured ones.", "threshold_shift_of_all_cells_V": {"mean": -0.952, "standard_error": 0.089, "cells": 128, "mean_from_the_stack_with_no_layer": -0.687}, "r2SCAN": {"vacuum_step_hafnia_less_silica_eV": -1.714, "slab_gap_eV": 3.709, "highest_filled_state_shares": {"Si": 0.0, "O": 0.94, "Hf": 0.05, "Y": 0.0, "Ra": 0.01}, "lowest_empty_state_shares": {"Si": 0.01, "O": 0.46, "Hf": 0.22, "Y": 0.0, "Ra": 0.32}, "threshold_shift_V": 0.206, "largest_force_left_eV_per_angstrom": 0.099, "dopants": {"Ra": {"effective_coordination_number": 5.62, "oxygen_bond_angstrom": 2.794, "share_of_its_oxygens_on_Si": 0.38, "share_of_its_oxygens_on_Hf": 0.69}, "Y": {"effective_coordination_number": 4.19, "oxygen_bond_angstrom": 2.16, "share_of_its_oxygens_on_Si": 0.89, "share_of_its_oxygens_on_Hf": 0.22}}, "Si_O_Si_bridges": 42, "oxygens_on_one_Si": 12, "O_O_bonds": 0}, "structure_from_the_learned_potentials": {"cell_angstrom": [10.5, 10.5, 30.0], "elements": "Si O O O O O O Si O Si O O Si O Si Si O O O O O O O Si O Si Si Si O Si O O Si O Si O O O Si Si O O O O O O Si Si O O O O O O Si Si O O O O O Si Si O O O O Si O Si O Si O Hf Hf O Hf Hf Hf O O Hf Hf O O Hf Hf O Hf O O O O O O O Hf O Hf Hf O O O Hf O O O O O O Hf O O Hf O O O Hf O O O Hf O O O Hf O Hf O O O O O O O Hf Hf O Hf Hf O O O O O O Y O Ra O Ra Y O O O Ra Ra O Ra O Ra", "tags": "00010101010100010110011010101001110000010110100111100011001011001011111012222121222122121121212221111221221122111111122222211221112121211221211111111111111111111", "positions_angstrom": [[4.192, 7.309, 6.294], [10.113, 2.678, 6.97], [5.676, 0.878, 5.172], [7.403, 2.665, 11.059], [7.445, 2.252, 6.678], [4.39, 0.549, 10.747], [2.158, 2.069, 6.449], [4.278, 4.546, 10.5], [2.629, 6.923, 6.067], [1.876, 4.013, 14.478], [1.363, 6.406, 8.395], [6.608, 6.342, 12.692], [7.486, 5.762, 8.629], [6.693, 7.176, 8.516], [5.198, 10.013, 5.991], [8.396, 1.586, 10.504], [8.448, 8.192, 6.428], [4.832, 5.876, 9.754], [1.672, 2.352, 14.446], [10.499, 6.681, 6.027], [5.989, 3.708, 5.304], [2.101, 2.267, 10.882], [2.68, 4.808, 10.622], [3.377, 1.341, 7.244], [9.812, 1.474, 11.335], [1.363, 6.176, 6.767], [10.291, 0.128, 12.15], [5.959, 2.256, 6.055], [10.084, 9.463, 10.828], [1.162, 3.162, 7.13], [6.44, 9.789, 7.013], [0.814, 6.699, 11.75], [1.565, 3.675, 10.252], [7.63, 5.432, 10.209], [8.837, 1.728, 7.275], [5.156, 6.067, 5.935], [8.263, 9.516, 8.831], [6.666, 4.734, 7.675], [5.213, 7.354, 9.132], [4.542, 9.844, 14.053], [4.788, 8.552, 5.388], [5.006, 4.334, 11.907], [5.245, 8.531, 10.234], [4.737, 2.256, 7.155], [7.676, 0.102, 10.967], [1.644, 3.34, 8.686], [6.424, 5.077, 6.081], [8.456, 9.286, 10.415], [9.044, 5.645, 12.438], [3.37, 4.58, 14.317], [0.741, 4.64, 13.474], [8.926, 6.031, 7.945], [8.643, 1.626, 8.883], [3.774, 10.405, 6.661], [7.778, 6.284, 11.59], [0.128, 5.329, 12.115], [4.245, 7.67, 7.892], [7.83, 5.786, 5.58], [8.074, 7.856, 11.102], [1.404, 4.589, 6.444], [3.101, 0.058, 14.591], [2.418, 1.179, 13.532], [8.938, 6.659, 6.435], [8.978, 0.225, 6.663], [1.291, 6.86, 17.532], [2.813, 1.052, 8.742], [0.198, 4.226, 10.9], [4.106, 9.422, 10.992], [2.692, 9.009, 10.442], [3.407, 1.699, 10.09], [4.411, 2.995, 9.892], [8.029, 9.513, 7.22], [5.617, 7.979, 18.238], [9.534, 1.507, 24.401], [4.286, 9.341, 23.3], [0.787, 7.902, 24.824], [6.035, 1.506, 24.402], [7.899, 3.098, 18.976], [9.534, 6.757, 24.4], [4.503, 9.611, 21.193], [2.536, 8.224, 23.008], [7.784, 9.344, 23.303], [2.535, 6.754, 24.397], [7.45, 9.556, 21.181], [0.781, 5.461, 24.767], [0.785, 4.09, 23.298], [9.746, 5.12, 20.658], [7.78, 5.463, 24.773], [4.072, 3.236, 19.574], [5.913, 2.469, 19.3], [7.786, 2.656, 24.827], [0.542, 6.585, 20.689], [6.035, 2.976, 23.012], [9.229, 4.682, 18.809], [7.786, 7.905, 24.828], [4.284, 7.902, 24.826], [7.783, 4.093, 23.301], [6.312, 5.686, 15.424], [6.168, 5.516, 20.708], [6.001, 8.522, 20.158], [7.882, 1.768, 20.866], [2.535, 2.974, 23.006], [4.283, 2.653, 24.826], [2.67, 10.386, 20.434], [7.78, 0.214, 24.776], [9.523, 0.254, 22.816], [2.727, 5.1, 19.472], [6.184, 3.338, 14.086], [0.787, 2.652, 24.825], [2.53, 0.25, 22.815], [2.623, 6.603, 20.786], [7.842, 4.34, 21.128], [7.447, 6.992, 20.252], [5.327, 5.045, 13.802], [9.627, 1.915, 19.121], [6.172, 4.885, 18.757], [7.795, 2.862, 17.058], [0.785, 9.34, 23.299], [9.533, 8.228, 23.012], [6.03, 0.253, 22.816], [0.781, 0.211, 24.768], [4.285, 4.091, 23.299], [2.531, 5.499, 22.814], [4.687, 6.94, 20.732], [3.901, 1.589, 20.639], [6.035, 6.754, 24.4], [6.029, 5.502, 22.814], [6.053, 0.874, 20.755], [3.243, 3.226, 17.735], [2.533, 0.32, 18.54], [4.285, 0.211, 24.771], [0.678, 0.11, 20.846], [6.036, 8.227, 23.012], [4.104, 6.107, 16.948], [9.522, 5.503, 22.815], [6.173, 6.347, 17.331], [9.874, 1.631, 21.076], [9.534, 2.978, 23.012], [2.535, 1.504, 24.399], [2.444, 5.302, 17.446], [4.284, 5.46, 24.77], [2.42, 8.396, 20.005], [8.063, 7.018, 16.947], [6.049, 10.306, 19.151], [1.344, 0.361, 12.625], [4.518, 4.291, 21.202], [1.108, 7.769, 9.994], [9.407, 10.11, 13.346], [3.283, 8.68, 17.155], [5.794, 0.394, 13.944], [9.61, 8.207, 18.873], [5.759, 2.075, 12.302], [3.682, 1.883, 12.919], [1.302, 4.349, 15.974], [4.957, 8.742, 15.125], [0.972, 1.845, 17.313], [7.596, 8.682, 14.398], [0.387, 3.555, 21.106], [5.449, 2.017, 16.258], [4.293, 9.184, 12.585], [8.94, 4.858, 15.706]]}, "structure_after_r2SCAN": {"cell_angstrom": [10.5, 10.5, 30.0], "elements": "Si O O O O O O Si O Si O O Si O Si Si O O O O O O O Si O Si Si Si O Si O O Si O Si O O O Si Si O O O O O O Si Si O O O O O O Si Si O O O O O Si Si O O O O Si O Si O Si O Hf Hf O Hf Hf Hf O O Hf Hf O O Hf Hf O Hf O O O O O O O Hf O Hf Hf O O O Hf O O O O O O Hf O O Hf O O O Hf O O O Hf O O O Hf O Hf O O O O O O O Hf Hf O Hf Hf O O O O O O Y O Ra O Ra Y O O O Ra Ra O Ra O Ra", "tags": "00010101010100010110011010101001110000010110100111100011001011001011111012222121222122121121212221111221221122111111122222211221112121211221211111111111111111111", "positions_angstrom": [[4.192, 7.309, 6.294], [10.113, 2.678, 6.97], [5.676, 0.878, 5.172], [7.403, 2.687, 11.057], [7.445, 2.252, 6.678], [4.401, 0.553, 10.696], [2.158, 2.069, 6.449], [4.234, 4.574, 10.512], [2.629, 6.923, 6.067], [1.81, 4.169, 14.382], [1.363, 6.406, 8.395], [6.524, 6.456, 12.576], [7.486, 5.762, 8.629], [6.693, 7.176, 8.516], [5.198, 10.013, 5.991], [8.39, 1.602, 10.508], [8.448, 8.192, 6.428], [4.786, 5.887, 9.727], [1.717, 2.505, 14.338], [10.499, 6.681, 6.027], [5.989, 3.708, 5.304], [2.036, 2.266, 10.841], [2.632, 4.817, 10.654], [3.377, 1.341, 7.244], [9.813, 1.521, 11.329], [1.363, 6.176, 6.767], [10.325, 0.194, 12.146], [5.959, 2.256, 6.055], [10.115, 9.525, 10.828], [1.162, 3.162, 7.13], [6.44, 9.789, 7.013], [0.686, 6.759, 11.659], [1.523, 3.69, 10.242], [7.624, 5.431, 10.196], [8.837, 1.728, 7.275], [5.156, 6.067, 5.935], [8.263, 9.516, 8.831], [6.666, 4.734, 7.675], [5.213, 7.354, 9.132], [4.611, 10.028, 14.07], [4.788, 8.552, 5.388], [4.983, 4.423, 11.909], [5.265, 8.535, 10.23], [4.737, 2.256, 7.155], [7.706, 0.109, 10.972], [1.644, 3.34, 8.686], [6.424, 5.077, 6.081], [8.497, 9.314, 10.41], [8.964, 5.669, 12.421], [3.271, 4.806, 14.242], [0.66, 4.712, 13.37], [8.926, 6.031, 7.945], [8.643, 1.626, 8.883], [3.774, 10.405, 6.661], [7.735, 6.327, 11.548], [0.035, 5.371, 12.024], [4.245, 7.67, 7.892], [7.83, 5.786, 5.58], [8.122, 7.878, 11.07], [1.404, 4.589, 6.444], [3.164, 0.261, 14.532], [2.458, 1.324, 13.439], [8.938, 6.659, 6.435], [8.978, 0.225, 6.663], [1.057, 7.106, 17.216], [2.813, 1.052, 8.742], [0.13, 4.257, 10.824], [4.163, 9.451, 11.023], [2.732, 8.976, 10.56], [3.396, 1.716, 10.111], [4.368, 3.036, 9.892], [8.029, 9.513, 7.22], [5.332, 8.516, 18.132], [9.45, 2.175, 24.286], [4.202, 10.008, 23.185], [0.703, 8.569, 24.71], [5.951, 2.173, 24.287], [7.898, 3.686, 18.898], [9.45, 7.424, 24.285], [4.445, 10.254, 21.053], [2.452, 8.892, 22.893], [7.7, 10.011, 23.188], [2.452, 7.421, 24.282], [7.302, 10.224, 21.055], [0.698, 6.129, 24.652], [0.701, 4.758, 23.184], [9.666, 5.75, 20.572], [7.696, 6.131, 24.659], [4.024, 3.848, 19.424], [5.899, 3.111, 19.25], [7.702, 3.323, 24.712], [0.511, 7.147, 20.58], [5.951, 3.644, 22.897], [9.087, 5.368, 18.725], [7.702, 8.573, 24.713], [4.2, 8.57, 24.711], [7.7, 4.761, 23.187], [6.236, 6.093, 15.275], [6.077, 6.14, 20.557], [5.892, 9.122, 19.964], [7.877, 2.367, 20.715], [2.451, 3.641, 22.892], [4.199, 3.32, 24.711], [2.594, 10.917, 20.237], [7.696, 0.882, 24.661], [9.439, 0.922, 22.702], [2.692, 5.698, 19.243], [6.103, 3.545, 14.179], [0.704, 3.32, 24.71], [2.447, 0.917, 22.7], [2.593, 7.136, 20.617], [7.744, 4.987, 21.047], [7.327, 7.63, 20.107], [5.257, 5.213, 13.804], [9.707, 2.622, 19.04], [6.003, 5.547, 18.601], [7.803, 3.26, 17.038], [0.702, 10.008, 23.184], [9.45, 8.896, 22.897], [5.946, 0.921, 22.701], [0.698, 0.879, 24.654], [4.201, 4.759, 23.184], [2.448, 6.167, 22.7], [4.622, 7.579, 20.694], [3.778, 2.18, 20.415], [5.951, 7.422, 24.286], [5.945, 6.17, 22.699], [6.012, 1.46, 20.613], [3.164, 3.656, 17.635], [2.433, 0.774, 18.36], [4.202, 0.879, 24.656], [0.643, 0.696, 20.794], [5.952, 8.894, 22.898], [3.926, 6.57, 16.672], [9.439, 6.171, 22.7], [5.956, 6.955, 17.105], [9.87, 2.25, 20.956], [9.451, 3.646, 22.897], [2.451, 2.172, 24.284], [2.352, 5.639, 17.213], [4.201, 6.128, 24.655], [2.392, 8.912, 19.81], [7.852, 7.6, 16.747], [5.982, 10.948, 18.953], [1.379, 0.435, 12.611], [4.378, 4.949, 21.088], [1.134, 7.832, 9.956], [9.485, 10.198, 13.383], [2.961, 9.071, 16.943], [5.834, 0.59, 13.95], [9.598, 8.452, 18.486], [5.799, 2.258, 12.419], [3.679, 1.99, 12.711], [1.181, 4.521, 15.848], [4.999, 8.975, 15.198], [0.794, 2.139, 17.046], [7.519, 8.698, 14.119], [0.324, 4.215, 21.035], [5.516, 2.024, 16.494], [4.429, 9.284, 12.618], [8.855, 5.276, 15.627]]}, "run_times": ["melt and quench of 2 cells with the learned potential PET-MAD, 64 runs (161 atoms): 4,298 to 8,013 s each on 4 vCPUs (AMD EPYC).", "r²SCAN relaxation, 128 runs (161 atoms): 317 to 2,439 s each on 16 vCPUs (AMD EPYC, Intel Xeon).", "HSE06 single point, 4 runs (161 atoms): 705 to 939 s each on 16 vCPUs (AMD EPYC, Intel Xeon)."]}